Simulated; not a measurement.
{"step": "Ti(CH3NCH2)(N(CH3)2)* → Ti(N(CH3)2)* + CH3NCH2*", "face": "TiN(100)", "about": "Part of a network of reactions for the thermal atomic layer deposition of TiN on itself. The slab was cut from the crystal at rev-vdW-DF2's lattice (a = 4.230 Å), and is 6.4 Å thick, with its lowest 50% of atoms held and N and Ti outermost. In rev-vdW-DF2 it had the lowest surface energy of 6 endings with the film's own formula, of 6 low-index faces that aren't polar, each in its smallest cell. In rev-vdW-DF2's tests of this slab with Cl, CO and an adatom, a finer k-mesh than the energies' moved an energy of adsorption by up to 0.03 eV (1.4%), a wider cell (where the site was the same) by 0.010 eV (0.5%), and more held layers by 0.12 eV (6.2%), where the percentages are of those energies' mean size. Its low work function can bring the program's warning of density in the vacuum, but 7.5 Å more vacuum moved the energies of NH₃, NH₂ and Br by under 0.001 eV (0.1% of their binding). Vibrations are taken on a rigid slab, so by the reduced mass the stretch of a bond to one of its N, other than H's, can be a quarter or more too low.", "method": "Plane-wave PAW DFT in our DFT code. rev-vdW-DF2 made the structures and vibrations, from starts that learned potentials proposed, and r²SCAN+rVV10, optB88-vdW and RPBE are single points on those structures. optB88-vdW is close kin to rev-vdW-DF2, so their agreement shows little, and RPBE has no dispersion, so it binds large fragments too weakly. A star marks what is adsorbed. Each fragment is alone in its cell on a clean face, where a film that grows is crowded and rough. Energies are electronic, with no zero-point energy unless they say so. The slab is Ti48N48, with its lowest 48 atoms held, in a cell of 1.07 nm² by 25 Å, with a dipole correction. Its k-mesh is 2×2 shifted for structures and 3×3 for energies, which are extrapolated from a Gaussian smearing of 0.2 eV. Each energy had a search for lower electronic states. rev-vdW-DF2's also tested for a magnet, and the other methods have spin only where it found one. Wavenumbers are with the slab held still, so by the reduced mass the stretch of a bond to one of its atoms is too low, by up to about half where that atom is much the lighter. Reactants and products are each at their lowest found, and apart, from runs that aren't among those timed here. Atoms count as bonded within 1.22 times the sum of their covalent radii plus 0.1 Å, and hollows of different stacking aren't told apart.", "search": "The learned potential PET-MAD began 18 scans and 40 guesses with the bonds half made, and refined the lowest, which it also tried at 24 other places. Another learned potential climbed from 32 copies of the lowest tops. DFT tried 1 of the lowest paths, and a lower one may exist. Moves between sites and conformers are taken to be faster than the step. One calculator jumped between all these structures, which is the likely cause of any warning on its trajectory's energy.", "known_errors": ["Against 15 barriers of small molecules on Ru, Rh, Ir and NiAl, derived from measurements (three are those of functionals that match molecular beams, one of them RPBE), the mean absolute error was 0.41 eV (46% of the mean size) in rev-vdW-DF2, 0.50 (55%) in r²SCAN+rVV10, 0.35 (39%) in optB88-vdW and 0.16 (18%) in RPBE. On average rev-vdW-DF2 put the 7 from the gas 0.56 eV (77%) too low, the 5 splittings on the surface 0.29 eV (31%) too low and the 3 recombinations 0.28 eV (22%) too high. In rev-vdW-DF2, 29 differences between them of over 0.2 eV (0.87 on average) were 58% off, and 86% had the right sign. So rev-vdW-DF2 missed our pass mark (0.2 eV and 25%, with differences under 50% off and 85% right in sign). RPBE met it. Trends between faces are barely tested. No measured case had a halogen, a precursor or a large ligand, or was on Mo or a silicide.", "In all 26 whole reactions that were checked against tabulated enthalpies (of metal halides, carbonyls and RuO₄), all four methods put the way from the gaseous precursor to the film too far uphill, by a mean 1.6 to 1.9 eV a molecule (47% to 57% of the mean size). Their spread doesn't show this error, and how it's shared among the steps is unknown.", "A random 162 steps were searched again on PET-MAD alone, about three times as hard and from another seed. In rev-vdW-DF2 its top was over 0.1 eV lower (about 14% of a typical barrier) in 24, and that much higher in 11. Only 10 of the lower ones were converged saddles that lead to the products, and those were at most 0.5 eV lower.", "As a test of the program alone, VASP made r²SCAN+rVV10 single points on the same structures for 1099 steps of smaller fragments without spin. Its barriers differed from our DFT code's by a mean 0.004 eV (0.6% of their mean size), and by at most 0.03."], "outcome": "The top is a saddle that was converged on DFT's forces, with a negative curvature along its mode. DFT relaxations from its two sides gave the structures before and after it. Those could stop at 0.05 eV/Å, so either may be a shelf and no true minimum.", "top_above_the_reactants_eV": {"rev-vdW-DF2": 2.05, "r²SCAN+rVV10": 2.22, "optB88-vdW": 2.01, "RPBE": 2.06, "range": "0.21 eV, 10% of their mean size (0.21 eV without RPBE)"}, "reaction_energy_eV": {"rev-vdW-DF2": 2.12, "r²SCAN+rVV10": 2.29, "optB88-vdW": 2.09, "RPBE": 2.02, "range": "0.27 eV, 13% of their mean size (0.20 eV without RPBE)", "signs": "agree"}, "rates": {"about": "By transition-state theory, at kT/h over the highest in free energy of the top and the two sides, with no tunnelling, diffusion or count of equivalent paths. Where two fragments meet, a constant is per site, and is to be multiplied by both coverages. The adsorbate's atoms vibrate harmonically on a rigid slab, with imaginary modes and those under 50 cm⁻¹ raised to that, which understates the entropy of what is loosely bound.", "°C": [200, 300, 400], "forward": {"rev-vdW-DF2_zero_point_change_to_the_top_eV": -0.01, "rev-vdW-DF2_prefactor_over_the_top_at_300_°C_per_s": "2.0e+13", "log10_rate_constant_per_s": {"rev-vdW-DF2": [-8.5, -4.6, -1.9], "r²SCAN+rVV10": [-10.3, -6.1, -3.2], "optB88-vdW": [-8.2, -4.3, -1.6], "RPBE": [-8.6, -4.7, -2.0], "range": [2.1, 1.8, 1.6], "range_without_RPBE": [2.1, 1.8, 1.6]}}, "backward": {"rev-vdW-DF2_zero_point_change_to_the_top_eV": -0.02, "rev-vdW-DF2_prefactor_over_the_top_at_300_°C_per_s": "1.0e+12", "log10_rate_constant_per_s": {"rev-vdW-DF2": [13.0, 12.8, 12.7], "r²SCAN+rVV10": [13.0, 12.8, 12.7], "optB88-vdW": [13.0, 12.9, 12.8], "RPBE": [11.9, 11.9, 11.9], "range": [1.1, 1.0, 0.9], "range_without_RPBE": [0.0, 0.1, 0.1]}}}, "in_rev-vdW-DF2": {"apart": {"Ti(CH3NCH2)(N(CH3)2)*": "Ti to 1 N and 4 Ti; N to 1 Ti (×2)", "Ti(N(CH3)2)*": "Ti to 1 N and 4 Ti; N to 1 Ti", "CH3NCH2*": "N to 1 Ti"}, "along_the_path": {"before": {"eV_against_the_top_on_the_structures_mesh": -0.89, "parting_Ti1–C2_Å": 2.07, "bonded": "Ti to 1 N and 3 Ti; C to 1 Ti; N to 1 Ti (×2)"}, "top": {"eV_against_the_top_on_the_structures_mesh": 0.0, "parting_Ti1–C2_Å": 3.26, "bonded": "Ti to 1 N and 4 Ti; N to 1 Ti (×2)"}, "after": {"eV_against_the_top_on_the_structures_mesh": -0.02, "parting_Ti1–C2_Å": 3.89, "bonded": "Ti to 1 N and 4 Ti; N to 1 Ti (×2)"}}, "at_the_top": {"bonds_to_the_slab_Å": {"Ti1–N(s)": [1.9], "Ti1–Ti(s)": [2.73, 2.86, 3.06, 3.23], "N5–Ti(s)": [2.2], "N14–Ti(s)": [2.31]}, "own_bonds_Å": {"C2–N5": 1.31, "N5–C6": 1.45, "Ti1–N14": 2.04, "C10–N14": 1.47, "N14–C15": 1.46}, "bader_charge_e": -0.08, "bader_charges_e": {"Ti1": 0.92, "C2": 0.44, "N5": -1.15, "C6": 0.32, "C10": 0.29, "N14": -1.17, "C15": 0.32}, "work_function_eV": {"clean": 3.17, "with_it": 2.84}, "d_band_centre_of_the_bonded_atoms_when_clean_eV": 0.79, "moment_of_the_cell_μB": 1.03, "largest_move_of_a_slab_atom_Å": 0.15, "wavenumbers_cm-1": "70i 77 82 92 98 101 143 169 183 205 214 233 253 255 271 311 337 378 499 525 629 761 888 945 1026 1055 1061 1086 1102 1111 1199 1203 1333 1368 1375 1391 1406 1418 1420 1438 1441 1452 1487 2821 2823 2826 2885 2890 2931 2957 2959 2999 3007 3079", "structure_Å": "Ti1 0.00 0.00 1.89; C2 2.28 -2.15 2.78; H3 1.91 -2.16 3.82; H4 2.64 -1.21 2.36; N5 2.56 -3.28 2.16; C6 2.13 -4.49 2.84; H7 2.04 -4.35 3.93; H8 1.13 -4.80 2.46; H9 2.84 -5.30 2.64; C10 -2.37 -1.30 2.90; H11 -1.71 -2.11 2.55; H12 -2.32 -1.25 4.00; H13 -3.41 -1.59 2.63; N14 -2.00 -0.02 2.28; C15 -2.75 1.06 2.91; H16 -3.84 0.96 2.71; H17 -2.62 1.06 4.01; H18 -2.42 2.03 2.52; Ti(s) -2.13 -0.06 -0.03; Ti(s) -0.39 2.51 -0.11; Ti(s) 2.16 0.83 -0.12; Ti(s) 0.44 -1.81 -0.10; N(s) 0.03 0.35 0.02; Ti(s) 2.94 -3.38 0.00"}}, "notes": ["In rev-vdW-DF2, r²SCAN+rVV10, optB88-vdW the top lies below the reactants or the products, so the barrier is only the rise to the higher of those."], "run_times": ["a search for a fragment's poses with the learned potential PET-MAD (114 atoms): 751 s on 16 vCPUs (AMD EPYC).", "a search for a step's saddles with the learned potential PET-MAD (114 atoms): 1,611 s on 16 vCPUs (AMD EPYC).", "rev-vdW-DF2 search for a saddle and its ends in our DFT code, with the learned potential PET-MAD choosing the steps (114 atoms): 1,126 s on 16 vCPUs (AMD EPYC).", "rev-vdW-DF2 relaxation of a slab in our DFT code (96 atoms): 72 s on 16 vCPUs (Intel Xeon).", "rev-vdW-DF2 single point on a slab in our DFT code, with a search for lower electronic states, 2 runs (96 atoms): 53 to 339 s each on 16 vCPUs (AMD EPYC, Intel Xeon).", "r²SCAN+rVV10 single point on a slab in our DFT code, with a search for lower electronic states (96 atoms): 141 s on 16 vCPUs (AMD EPYC).", "optB88-vdW single point on a slab in our DFT code, with a search for lower electronic states (96 atoms): 53 s on 16 vCPUs (AMD EPYC).", "RPBE single point on a slab in our DFT code, with a search for lower electronic states (96 atoms): 125 s on 16 vCPUs (Intel Xeon).", "searches for saddles and their ends with a learned potential, and not DFT (114 atoms): 43 s on one shared H100.", "rev-vdW-DF2 single point on a slab in our DFT code, with a search for lower electronic states (114 atoms): 181 s on 32 vCPUs (AMD EPYC).", "r²SCAN+rVV10 single point on a slab in our DFT code, with a search for lower electronic states (114 atoms): 500 s on 32 vCPUs (Intel Xeon).", "optB88-vdW single point on a slab in our DFT code, with a search for lower electronic states (114 atoms): 214 s on 32 vCPUs (AMD EPYC).", "RPBE single point on a slab in our DFT code, with a search for lower electronic states (114 atoms): 229 s on 32 vCPUs (AMD EPYC).", "rev-vdW-DF2 force constants of an adsorbate by finite differences in our DFT code, 3 runs (114 atoms): 830 to 3,555 s each on 16 vCPUs (AMD EPYC, Intel Xeon)."]}